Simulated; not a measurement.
{"formula": "Fr2Cu2HfSe4", "space_group": "C222", "property": "refractive index and optical absorption", "method": {"name": "r²SCAN+rVV10 by independent particles, moved to HSE06's gap, without excitons, local fields, phonons or spin–orbit coupling", "program": "dft", "known_error": "In our tests on 54 crystals with direct gaps over 1.2 eV, it missed the refractive index measured below the gap by 3% on average, while Abbe numbers were about a quarter too high, and absorption near the edge was often only half the measured."}, "notes": ["The onsets share the error of HSE06's gap. In our tests on nine compounds of Cu with an early transition metal, HSE06 was usually too wide, by 0.3 eV on average, and in two such oxides of Ag it was within 0.25.", "Coordinates of k are in the reciprocal axes of the conventional cell.", "The remaining notes are on the crystal's structure and ground state.", "Nearly all the compounds of Fr from which the hull is built are copies of like elements' compounds, so a missing competing phase is likelier than usual.", "r²SCAN+rVV10 puts Cu's and Ag's filled d levels too high, so such a compound's gap is typically 0.6 to 1.1 eV too narrow, and can close."], "values": {"refractive_index_at_long_wavelengths": 2.33, "electronic_permittivity": 5.42, "refractive_index_at_589_nm": 2.47, "refractive_index_at_589_nm_by_polarisation": {"along a": 2.51, "along b": 2.37, "along c": 2.51}, "birefringence_at_long_wavelengths": 0.114, "birefringence_at_589_nm": 0.145, "abbe_number": 12, "onset_of_direct_absorption_at_1_per_μm_eV": 3.06, "onset_above_band_gap_eV": 0.32, "onset_of_direct_absorption_at_10_per_μm_eV": 3.78, "direct_absorption_at_589_nm_per_μm": 0, "efficiency_of_an_ideal_solar_cell_0.5_μm_thick_by_direct_absorption_percent": 3.5}, "structure": {"cell": {"a": 5.932, "b": 14.67, "c": 5.935}, "sites": [["Fr", "4k", 0.25, 0.25, 0.2579], ["Cu", "2a", 0, 0, 0], ["Cu", "2c", 0.5, 0, 0.5], ["Hf", "2b", 0, 0.5, 0], ["Se", "8l", 0.2511, 0.4071, 0.7499]], "relaxed_in": "r²SCAN+rVV10", "starting_structure": "a guess, made by putting other elements into another crystal's structure, with its cell estimated from like compounds, by learned potentials and a fit to DFT's volumes"}, "ground_state": {"method": "r²SCAN+rVV10", "program": "dft", "energy_above_hull_meV_per_atom": 3, "magnetic_order": "none"}, "notes_on_the_results": {"notes": ["Every transition is moved up by 0.85 eV, which makes the least direct gap 3.03 eV, as in HSE06. The band gap in HSE06 is 2.73 eV, and without phonons nothing is absorbed between the two.", "The transition across r²SCAN+rVV10's least direct gap, at the zone-boundary point k = (0, 1, 0), is allowed: its Kane energy 2|p|²/m is 1.52 eV, as a mean over polarisations (2.4 along a, 0.00 along b and 2.1 along c). That is summed over the 2 transitions within about 0.03 eV of the lowest.", "Some polarisation reaches 1 per μm at 3.04 eV, and at 3.13 eV all of them do, a spread of 0.09 eV. By axis, it is first reached at 3.04 eV along a, 3.13 eV along b and 3.05 eV along c.", "Up to 10 eV, the mean ε₂, smoothed by 0.1 eV, has peaks of 6.6 at 4.6 eV, 6.6 at 6.7 eV and 6.4 at 8.2 eV.", "Sunlight (AM1.5G) offers 3.7 mA/cm² above the band gap of 2.73 eV, of which a film 500 nm thick on a mirror, with no reflection at its front, absorbs 1.6 by direct transitions. With only the radiative loss of a perfect absorber with that gap, a film's efficiency would be 3.5%."]}, "run_times": {"this_property": ["HSE06 single point with band energies (9 atoms, 36 k-points, bands at 5 k-points): 39 s on 32 vCPUs (Intel Xeon).", "r²SCAN+rVV10 single point with independent-particle optics, 2 runs (9 atoms, 72 k-points): 2.3 min (1 k-point for the optics, 23 empty bands) and 16 min (52 empty bands, k·p interpolation between the k-points) on 4 vCPUs (Intel Xeon).", "Together these used 93 vCPU-minutes."]}}